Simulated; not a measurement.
{"title": "The residual resistivity of Ru (hcp) with Ta on sites of Ru, 6.2 for each 100 of all its sites", "composition, at.%": {"Ru": 93.8, "Ta": 6.2}, "the perfect crystal": "Ru (hcp), P6_3/mmc (194)", "series": ["The residual resistivity of Ru (hcp) with Ta on sites of Ru", "The residual resistivity of Ru (hcp) with defects, about 6 for each 100 of all the crystal's sites", "The residual resistivity of metals with Ta on sites of the host, about 6 for each 100 of all the crystal's sites"], "method": "The Kubo–Greenwood formula, summed by our own script on the levels and velocities of plane-wave PAW DFT in VASP 6.6.1, in r²SCAN, PBEsol and LDA, all on structures that PBEsol relaxed at 400 eV on 2×2×2 k-points. Each method has one self-consistent run on each cell, on 8 other inequivalent k-points, at 400 eV, with a Gaussian smearing of 0.1 eV and the PBE PAW datasets Ru and Ta. The runs have no spin, and no moments were tried. A periodic cell conducts perfectly by itself, so each one's conductivity, as a mean over directions, was summed with an added scattering rate η of 0.1 to 0.5 eV (a Lorentzian's half width), and fitted to 1/(ρ + aη) + cη. The result is the cells' mean ρ, and the extrapolation is our own. The atoms are at rest, so it leaves out phonons, as well as grain boundaries, surfaces, spin–orbit coupling and localisation beyond the cell.", "structures found by": "Three supercells of different shapes each had 192 Ru sites. In each, 12 random Ru atoms were replaced by Ta. Each cell was shaken and relaxed on the learned potential PET-MAD, and PBEsol then relaxed its atoms and its cell. The disorder is frozen in, and wasn't annealed. We didn't calculate whether the crystal would hold so much, or would hold it in this form, so a real film may instead have other defects, clusters or a second phase.", "our tests": "We compared about 680 of our results with about 3 defects for each 100 sites, in PBEsol, with the dilute limit by another method and program, which they needn't match exactly. In hosts with ample carriers, about 530 defects with no spin gave a median of 0.99 times that limit, with four fifths between 0.78 and 1.22 times, and all between 0.3 and 2.5. Another 70 weak scatterers, whose limit is under 5 µΩ·cm, gave 0.8 to 2.3 times, and 34 that were run with spin 0.2 to 1.9. In semimetals and other hosts with few carriers, 46 gave 0.1 to 3.3 times. That leaves out the cases that we call unresolved and ten whose guests lay in another place, and no larger amount was compared. The functionals share these errors, so their spread is no bound on them.", "lab check": "This method narrowly passed its lab check on crystals. r²SCAN (or PBEsol, for three with moments) was off by a factor of 1.32 on average, where our limit for passing is 1.35, against the measured residual resistivities of 21 crystals with 2 to 26% of vacancies or solutes. It gave 0.6 to 1.3 times the measured value, but 3.5 times for one nitride whose perfect crystal is unstable. It put in the right order all ten pairs that differ only in amount, and whose measured values differ by over 20%. None had interstitials or exchanged atoms, and none was of NiAl, TiN, Ru, Mo, Rh or Ir.", "results": {"r²SCAN": {"the residual resistivity, in µΩ·cm": 18.7, "the same from each cell alone, µΩ·cm": [20.5, 18.2, 17.5], "the same from η of 0.2 to 0.6 eV, µΩ·cm": 20.0, "the same for the perfect crystal, which should give zero, µΩ·cm": 0.3, "states at the Fermi level, per eV and atom": 0.76, "the perfect crystal's states there": 0.83}, "PBEsol": {"the residual resistivity, in µΩ·cm": 18.3, "the same from each cell alone, µΩ·cm": [19.8, 18.0, 17.0], "the same from η of 0.2 to 0.6 eV, µΩ·cm": 19.6, "the same for the perfect crystal, which should give zero, µΩ·cm": 0.3, "states at the Fermi level, per eV and atom": 0.79, "the perfect crystal's states there": 0.85}, "LDA": {"the residual resistivity, in µΩ·cm": 17.9, "the same from each cell alone, µΩ·cm": [19.2, 17.4, 17.0], "the same from η of 0.2 to 0.6 eV, µΩ·cm": 19.2, "the same for the perfect crystal, which should give zero, µΩ·cm": 0.3, "states at the Fermi level, per eV and atom": 0.79, "the perfect crystal's states there": 0.86}}, "the methods' range, as % of their mean": 4, "the resistivity over the number of defects for each 100 of all the sites, µΩ·cm": {"r²SCAN": 3.0, "PBEsol": 2.9, "LDA": 2.9}, "each element's rough share of the states at the Fermi level within the atoms' spheres, in r²SCAN, %": {"Ru": 95, "Ta": 5}, "the relaxed cells, in PBEsol": {"density, g/cm³": 13.1, "the perfect crystal's density, g/cm³": 12.7, "swelling over the perfect crystal with as many sites, % by volume (unsure by 0.5 points or more)": 1.8, "the largest principal strain of any cell against the perfect crystal, at equal volumes, % (unsure by up to 2 points)": 0.2, "rms move of the atoms from their sites, Å": 0.04, "shortest and typical distance from an atom of the first element to the nearest of the second, Å": {"Ta–Ta": [2.81, 3.57], "Ta–Ru": [2.55, 2.64], "Ru–Ru": [2.58, 2.61]}}, "the first cell": {"vectors, Å": [[5.399, -9.35, -8.542], [10.793, -0.005, 8.544], [-5.394, -9.352, 8.547]], "atoms, Å": [["Ru", 1.34, -14.8, 1.08], ["Ru", 2.71, -15.6, 3.16], ["Ru", 0.0, -12.48, 1.1], ["Ru", 1.37, -13.24, 3.19], ["Ru", 1.38, -13.22, 7.52], ["Ru", -1.36, -10.11, 5.34], ["Ru", 0.01, -10.89, 7.49], ["Ru", -2.7, -7.82, 5.31], ["Ru", -1.32, -8.59, 7.49], ["Ru", 2.7, -17.17, 1.09], ["Ru", 4.06, -17.92, 3.22], ["Ru", 4.06, -14.82, 5.36], ["Ru", 5.42, -15.55, 7.49], ["Ru", 2.68, -12.47, 1.06], ["Ru", 4.03, -13.26, 3.25], ["Ru", 2.73, -12.45, 5.35], ["Ru", 4.07, -13.25, 7.48], ["Ru", 1.35, -10.16, 1.11], ["Ru", 2.7, -10.92, 3.23], ["Ru", 1.37, -10.11, 5.34], ["Ru", 2.69, -10.91, 7.44], ["Ru", 1.34, -10.13, 9.63], ["Ru", 2.7, -10.88, 11.78], ["Ru", 0.0, -7.8, 1.13], ["Ru", 1.36, -8.58, 3.2], ["Ru", 0.0, -7.79, 5.35], ["Ru", 1.36, -8.58, 7.48], ["Ru", 0.01, -7.79, 9.61], ["Ru", 1.37, -8.59, 11.73], ["Ru", -1.35, -5.47, 5.32], ["Ru", 0.04, -6.24, 7.48], ["Ru", 4.06, -14.84, 1.1], ["Ru", 5.4, -15.58, 3.21], ["Ru", 2.69, -12.47, -3.18], ["Ru", 4.03, -13.24, -1.1], ["Ru", 6.76, -14.82, 5.36], ["Ru", 8.1, -15.59, 7.48], ["Ru", 6.78, -13.27, 3.25], ["Ru", 5.41, -12.48, 5.33], ["Ru", 6.76, -13.25, 7.48], ["Ru", 5.41, -12.5, 9.61], ["Ru", 6.75, -13.24, 11.73], ["Ru", 4.02, -10.12, -3.25], ["Ru", 4.01, -10.12, 1.11], ["Ru", 5.39, -10.89, 3.25], ["Ru", 4.04, -10.13, 5.38], ["Ru", 5.41, -10.92, 7.45], ["Ru", 5.41, -10.92, 11.78], ["Ru", 2.7, -7.78, -3.23], ["Ru", 4.05, -8.57, -1.07], ["Ru", 2.7, -7.78, 1.1], ["Ru", 4.05, -8.58, 3.25], ["Ru", 2.69, -7.79, 5.34], ["Ru", 4.06, -8.56, 7.46], ["Ru", 2.69, -7.78, 9.62], ["Ru", 4.06, -8.56, 11.78], ["Ru", 8.1, -17.15, 5.35], ["Ru", 9.46, -17.92, 7.47], ["Ru", 1.36, -5.46, 1.11], ["Ru", 2.7, -6.23, 3.24], ["Ru", 1.34, -5.46, 5.32], ["Ru", 2.71, -6.24, 7.48], ["Ru", 6.76, -14.84, 1.07], ["Ru", 8.1, -15.59, 3.22], ["Ru", 0.01, -3.11, 1.04], ["Ru", 1.38, -3.9, 3.2], ["Ru", 5.4, -12.47, -3.22], ["Ru", 6.78, -13.28, -1.08], ["Ru", 9.45, -14.83, 9.6], ["Ru", 0.0, -15.59, 3.22], ["Ru", 8.11, -12.47, 5.37], ["Ru", 9.44, -13.27, 7.48], ["Ru", 8.1, -12.46, 9.6], ["Ru", -1.37, -13.25, 3.17], ["Ru", 6.73, -10.09, 1.11], ["Ru", 8.07, -10.94, 3.26], ["Ru", 6.76, -10.11, 5.37], ["Ru", 8.1, -10.92, 7.49], ["Ru", 6.78, -10.13, 9.62], ["Ru", 8.11, -10.92, 11.75], ["Ru", 6.75, -10.13, 13.89], ["Ru", -2.7, -10.9, 7.47], ["Ru", 5.4, -7.81, -3.24], ["Ru", 6.76, -8.56, -1.06], ["Ru", 5.4, -7.82, 1.1], ["Ru", 6.75, -8.57, 3.25], ["Ru", 5.4, -7.79, 5.34], ["Ru", 6.74, -8.57, 7.49], ["Ru", 5.43, -7.78, 9.62], ["Ru", 6.74, -8.59, 11.74], ["Ru", 5.42, -7.79, 13.89], ["Ru", -4.07, -8.6, 7.47], ["Ru", 4.01, -5.48, -3.25], ["Ru", 4.03, -5.45, 1.12], ["Ru", 5.37, -6.26, 3.2], ["Ru", 4.05, -5.45, 5.35], ["Ru", 5.39, -6.24, 7.48], ["Ru", 4.05, -5.46, 9.61], ["Ru", 5.39, -6.25, 11.75], ["Ru", 9.44, -14.82, 5.34], ["Ru", 10.77, -15.6, 7.49], ["Ru", -2.73, -12.45, 5.33], ["Ru", 4.02, -3.88, -1.05], ["Ru", 2.69, -3.11, 1.08], ["Ru", 4.03, -3.9, 3.22], ["Ru", 2.7, -3.12, 5.33], ["Ru", 4.05, -3.91, 7.49], ["Ru", 8.12, -12.5, 1.08], ["Ru", 9.44, -13.26, 3.21], ["Ru", 1.35, -0.77, 1.06], ["Ru", 2.69, -1.56, 3.17], ["Ru", 6.78, -10.11, -3.25], ["Ru", 8.12, -10.96, -1.09], ["Ru", 0.01, -17.14, 1.06], ["Ru", 6.74, -8.57, -5.37], ["Ru", 10.79, -12.49, 5.36], ["Ru", 1.34, -13.24, -1.06], ["Ru", 10.81, -10.93, 3.23], ["Ru", 9.44, -10.13, 5.33], ["Ru", 10.76, -10.94, 7.48], ["Ru", 9.44, -10.13, 9.6], ["Ru", -0.01, -10.9, 3.2], ["Ru", 8.08, -7.77, -3.24], ["Ru", 8.07, -7.78, 1.09], ["Ru", 9.43, -8.56, 3.21], ["Ru", 8.09, -7.79, 5.37], ["Ru", 9.41, -8.59, 7.47], ["Ru", 8.1, -7.8, 9.62], ["Ru", -1.35, -8.58, 3.22], ["Ru", 1.38, -14.82, 5.3], ["Ru", 8.13, -6.2, -1.09], ["Ru", 6.74, -5.45, 1.08], ["Ru", 8.11, -6.26, 3.22], ["Ru", 6.74, -5.47, 5.37], ["Ru", 8.05, -6.25, 7.49], ["Ru", 6.75, -5.46, 9.63], ["Ru", 8.07, -6.27, 11.77], ["Ru", 12.14, -14.81, 5.31], ["Ru", 5.39, -3.11, 1.02], ["Ru", 5.38, -3.12, 5.34], ["Ru", 6.74, -3.91, 7.45], ["Ru", 10.8, -12.51, 1.06], ["Ru", 12.12, -13.26, 3.19], ["Ru", -1.35, -10.14, 9.63], ["Ru", 5.41, -1.53, 3.19], ["Ru", 9.45, -10.15, -3.23], ["Ru", 10.83, -10.92, -1.07], ["Ru", 12.14, -10.15, 5.32], ["Ru", 2.69, -10.96, -1.04], ["Ru", 10.82, -7.78, 1.09], ["Ru", 12.14, -8.58, 3.21], ["Ru", 10.79, -7.8, 5.31], ["Ru", 9.44, -5.46, 1.08], ["Ru", 10.8, -6.22, 3.22], ["Ru", 9.41, -5.44, 5.3], ["Ru", 9.44, -5.46, 9.62], ["Ru", 0.02, -6.26, 3.21], ["Ru", 2.72, -12.47, 9.6], ["Ru", 9.47, -3.89, 3.2], ["Ru", 8.11, -3.11, 5.38], ["Ru", 9.43, -3.87, 7.5], ["Ru", 8.07, -3.11, 9.59], ["Ru", 6.74, -0.77, 5.34], ["Ru", 8.09, -1.54, 7.47], ["Ru", 12.17, -10.11, 1.05], ["Ru", 13.49, -10.89, 3.18], ["Ru", 5.43, -17.13, 5.3], ["Ru", 12.17, -8.59, -1.07], ["Ru", 13.49, -7.79, 1.07], ["Ru", 4.05, -8.57, -5.38], ["Ru", 6.75, -14.8, 9.62], ["Ru", 13.49, -6.25, 3.16], ["Ru", 12.16, -5.44, 5.31], ["Ru", 2.69, -6.22, -1.06], ["Ru", 10.79, -3.14, 5.35], ["Ru", 1.35, -3.87, -1.08], ["Ru", 4.05, -10.13, 13.88], ["Ru", 10.79, -1.56, 7.46], ["Ru", 14.84, -10.14, 1.06], ["Ru", 5.4, -10.88, -5.33], ["Ta", -0.01, -12.48, 5.35], ["Ta", 5.41, -12.5, 1.17], ["Ta", 5.41, -10.88, -1.15], ["Ta", 4.06, -10.13, 9.62], ["Ta", 5.38, -6.21, -1.09], ["Ta", 9.44, -10.17, 1.16], ["Ta", 9.46, -8.54, -1.16], ["Ta", 2.71, -15.59, -1.06], ["Ta", 6.76, -3.89, 3.22], ["Ta", 1.38, -8.64, -1.07], ["Ta", 10.76, -6.17, 7.46], ["Ta", -1.36, -3.89, 3.18]]}, "run_times": ["relaxations with the learned potential PET-MAD, and not DFT, 4 runs (192 atoms): 22 to 36 s each on 4 vCPUs (AMD EPYC, Intel Xeon).", "PBEsol relaxation, in VASP, 4 runs (192 atoms): 1,174 to 1,804 s each on 32 vCPUs (AMD EPYC, Intel Xeon).", "r²SCAN single point with optical matrix elements, in VASP, 6 runs (192 atoms): 1,785 to 4,397 s each on 32 vCPUs (AMD EPYC, Intel Xeon).", "PBEsol single point with optical matrix elements, in VASP, 6 runs (192 atoms): 1,512 to 3,364 s each on 32 vCPUs (AMD EPYC).", "LDA single point with optical matrix elements, in VASP, 6 runs (192 atoms): 1,938 to 3,692 s each on 32 vCPUs (AMD EPYC)."]}